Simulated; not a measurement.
{"formula": "Mo2Pd4Pt3", "space_group": "P-1", "property": "relaxed structure and formation energy", "method": {"name": "r²SCAN", "program": "dft", "known_error": "On alloys and other crystals with few anions or none in our tests, it missed measured formation enthalpies by 0.05 eV per atom and volumes by 1.5% on average. Its competing phases and elements may have used any of our builds. Put on one zero, their energies agreed within 0.13 meV per atom in nine of ten, but about one magnetic run in fifty ended in another state."}, "notes": ["A learned potential took the relaxation's first steps, and DFT finished it. No distortion of lower symmetry was looked for, except any that an order of spins or orbitals brings, so the crystal may be unstable against one.", "The values with spin–orbit coupling rest on a further run, with no atom moved. All the others leave it out.", "The hull is built from a list of measured and predicted phases of these elements, in the same method. Most of those were relaxed by a learned potential and then loosely by DFT, which in a few left the potential's cell as it was.", "In our tests the cohesive energies of 22 transition metals missed by 0.4 eV per atom on average, and a compound carries its elements' errors in proportion.", "The states at the Fermi level are averaged over about 0.1 eV.", "A label such as Pd1 counts that element's sites, in the structure's order.", "The formation energy is relative to bcc Mo, fcc Pd (ferromagnetic in r²SCAN, unlike the real metal; the moments lower that metal by about 10 meV per Pd atom) and fcc Pt.", "Our list of phases has no other structure of this formula, so none was compared."], "values": {"formation_energy_eV_per_atom": -0.177, "energy_above_hull_meV_per_atom": 62, "cohesive_energy_eV_per_atom": 5.14, "band_gap_eV": 0.0, "states_at_fermi_level_per_eV_per_atom": 0.71, "unenhanced_sommerfeld_coefficient_mJ_per_K2_per_mol_of_atoms": 1.67, "density_g_per_cm3": 14.79, "volume_Å3_per_atom": 15.01, "magnetic_order": "none", "formation_energy_with_spin_orbit_eV_per_atom": -0.17, "band_gap_with_spin_orbit_eV": 0.0, "states_at_fermi_level_with_spin_orbit_per_eV_per_atom": 0.72, "dimensions_of_bonding": 3, "is_polar": false, "nearest_neighbours_Å": {"Mo–Mo": 2.65, "Pd–Pd": 2.71, "Pt–Pt": 2.71}, "neighbours": {"Mo": "1 Mo at 2.65 Å, 6 Pd at 2.72 to 2.82 Å and 5 Pt (3 at 2.74, 1 at 2.75 and 1 at 2.80 Å) [cuboctahedron]", "Pd1": "5 Pd at 2.71 to 2.85 Å, 3 Mo (1 at 2.72, 1 at 2.77 and 1 at 2.78 Å) and 4 Pt at 2.77 to 2.81 Å [cuboctahedron]", "Pd2": "4 Pd at 2.71 to 2.80 Å, 3 Mo (1 at 2.75, 1 at 2.81 and 1 at 2.82 Å) and 5 Pt (2 at 2.76, 2 at 2.78 and 1 at 2.83 Å) [cuboctahedron]", "Pt1": "2 Pt at 2.71 Å, 4 Mo at 2.74 Å and 6 Pd (2 at 2.78, 2 at 2.80 and 2 at 2.81 Å) [cuboctahedron]", "Pt2": "3 Pt (1 at 2.71, 1 at 2.76 and 1 at 2.90 Å), 3 Mo (1 at 2.74, 1 at 2.75 and 1 at 2.80 Å) and 6 Pd at 2.76 to 2.83 Å [cuboctahedron]"}, "lowest_mixture_of_other_formulas": [{"formula": "MoPd8", "space_group": "I4/mmm", "share_of_atoms": 0.5, "formation_energy_eV_per_atom": -0.092, "structure_is_from": "Alexandria"}, {"formula": "MoPt2", "space_group": "Immm", "share_of_atoms": 0.5, "formation_energy_eV_per_atom": -0.387, "structure_is_from": "the Materials Project"}], "energy_above_that_mixture_meV_per_atom": 62}, "structure": {"cell": {"a": 4.803, "b": 4.831, "c": 6.131, "alpha": 82.74, "beta": 75.09, "gamma": 80.61}, "sites": [["Mo", "2i", 0.4459, 0.8994, 0.2157], ["Pd", "2i", 0.2289, 0.4436, 0.1148], ["Pd", "2i", 0.3364, 0.6628, 0.6674], ["Pt", "1a", 0, 0, 0], ["Pt", "2i", 0.117, 0.2126, 0.5607]], "relaxed_in": "r²SCAN", "before_relaxation": {"source": "a calculated one from the Alexandria database", "space_group": "P-1", "cell": {"a": 4.837, "b": 4.87, "c": 6.183, "alpha": 82.7, "beta": 75.1, "gamma": 80.61}, "sites": [["Mo", "2i", 0.4456, 0.8986, 0.2169], ["Pd", "2i", 0.2289, 0.443, 0.114], ["Pd", "2i", 0.3365, 0.6637, 0.6668], ["Pt", "1a", 0, 0, 0], ["Pt", "2i", 0.1162, 0.2131, 0.5608]]}}, "notes_on_the_results": {"notes": ["No lower state came from starting with parallel or opposed spins."]}, "run_times": {"relaxation_and_ground_state": ["The learned potential PET-MAD, first guess at the structure, which DFT may not use (9 atoms): 23 s on 4 vCPUs (Intel Xeon).", "r²SCAN single point (9 atoms, 75 k-points, spin-polarised): 34 s on 4 vCPUs (Intel Xeon).", "r²SCAN single point, 13 runs: from 8 s (9 atoms, 288 k-points, light settings) to 33 s (9 atoms, 270 k-points, spin-polarised, light settings) on 16 vCPUs, summing to 3.9 min.", "r²SCAN relaxation (9 atoms, 288 k-points, 4 steps): 18 s on 16 vCPUs (Intel Xeon).", "r²SCAN single point with band energies (9 atoms, 320 k-points, bands at 874 k-points): 34 s on 16 vCPUs (Intel Xeon).", "r²SCAN single point with density of states (9 atoms, 144 k-points, 1,152-point k-mesh for the density of states): 10 s on 16 vCPUs (AMD EPYC).", "r²SCAN+SOC single point with density of states (9 atoms, 144 k-points, 1,152-point k-mesh for the density of states): 44 s on 16 vCPUs (AMD EPYC).", "Together these used 94 vCPU-minutes."]}}